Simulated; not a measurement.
{"formula": "ScTiCu4ZnAl", "space_group": "P4/mmm", "property": "electric field gradients and quadrupole couplings", "method": {"name": "r²SCAN", "program": "dft", "known_error": "In our tests on 74 crystals, 83 quadrupole couplings of various elements lay typically 10% from the measured ones, and within 25% four times in five, though small ones can be far off."}, "notes": ["The gradients are for atoms at rest. Vzz is the tensor's principal value of largest size. A coupling is the size of eQVzz/h, for the isotope's tabulated quadrupole moment Q (Stone, IAEA, INDC(NDS)-0833, 2021)."], "caution": "Some of these results are doubtful; see the notes after them.", "values": {"sites": {"Sc": {"Vzz_1e21_V_per_m2": -0.12, "asymmetry": 0.0, "isotope": "45Sc", "quadrupole_coupling_size_MHz": 0.639, "highest_NQR_line_MHz": 0.137}, "Ti": {"Vzz_1e21_V_per_m2": 0.31, "asymmetry": 0.0, "isotope": "49Ti", "quadrupole_coupling_size_MHz": 1.83, "highest_NQR_line_MHz": 0.392}, "Cu": {"Vzz_1e21_V_per_m2": 0.37, "asymmetry": 0.52, "Vzz_axis": "along c", "isotope": "63Cu", "quadrupole_coupling_size_MHz": 1.97, "highest_NQR_line_MHz": 1.03}, "Zn": {"Vzz_1e21_V_per_m2": -0.75, "asymmetry": 0.0, "isotope": "67Zn", "quadrupole_coupling_size_MHz": 2.22, "highest_NQR_line_MHz": 0.665}, "Al": {"Vzz_1e21_V_per_m2": 0.29, "asymmetry": 0.0, "isotope": "27Al", "quadrupole_coupling_size_MHz": 1.02, "highest_NQR_line_MHz": 0.305}}}, "structure": {"cell": {"a": 4.251, "c": 6.124}, "sites": [["Sc", "1a", 0, 0, 0], ["Ti", "1d", 0.5, 0.5, 0.5], ["Cu", "4i", 0, 0.5, 0.2652], ["Zn", "1c", 0.5, 0.5, 0], ["Al", "1b", 0, 0, 0.5]], "relaxed_in": "r²SCAN", "starting_structure": "a calculated one from the Open Quantum Materials Database"}, "ground_state": {"method": "r²SCAN", "program": "dft", "energy_above_hull_meV_per_atom": 2, "magnetic_order": "none"}, "notes_on_the_results": {"notes": ["At Cu, a coarser mesh of k-points changes the gradient by 9%.", "By Löwdin's projections, Cu's d orbitals hold 9.70 electrons, and dxy + dx²−y² − (dxz + dyz)/2 − dz² is 0.00, with z along the axis of Vzz. These counts move charge from anions to cations, so they compare only between sites with like neighbours, and to about 0.03 electron. A positive imbalance makes Vzz more positive, but uneven p orbitals, which aren't counted, often outweigh it.", "At Sc, Ti, Zn and Al, a coarser mesh of k-points may change the gradient by up to a quarter, or by 0.04 × 10²¹ V/m² where it is small."]}, "run_times": {"this_property": ["r²SCAN single point with electric field gradients (8 atoms, 3,528 k-points): 17 s on 16 vCPUs (AMD EPYC).", "r²SCAN single point with electric field gradients (8 atoms, 1,694 k-points): 27 s on 4 vCPUs (AMD EPYC).", "r²SCAN single point (8 atoms, 768 k-points): 23 s on 4 vCPUs (AMD EPYC).", "Together these used 7.9 vCPU-minutes."]}}